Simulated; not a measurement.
{"formula": "CuSeO3", "space_group": "C2/m", "property": "magnetic ground state among collinear orders", "method": {"name": "r²SCAN+U+rVV10 (U = 3 eV on Cu)", "program": "dft", "known_error": "It can choose the wrong order, or give one to a crystal that really has none, and on three antiferromagnets of divalent Cu in our tests, r²SCAN with a U made the strongest coupling 1.3 to 1.9 times the measured one. Its competing phases and elements may have used any of our builds. Put on one zero, their energies agreed within 0.13 meV per atom in nine of ten, but about one magnetic run in fifty ended in another state."}, "notes": ["The moments are spins alone, and a site's is that within a sphere whose radius is about 0.4 of its atom's shortest bond.", "A label such as O1 counts that element's sites, in the structure's order.", "In our tests on ten oxides and oxychlorides of divalent Cu, the gap in r²SCAN with a U missed measured ones by 0.4 eV on average, and was from 1.0 too narrow to 0.4 too wide."], "caution": "Some of these results are doubtful; see the notes after them.", "values": {"magnetic_order": "antiferromagnetic", "kind_of_order_is_decided_in_this_method": true, "net_moment_μB_per_formula_unit": 0.0, "site_moments_μB": {"Cu": [0.7, -0.7], "O1": [0.07, -0.07], "O2": [0.05, -0.05]}, "list_of_orders": [{"order": "the ground state's order (spins opposed in all of the Cu–Cu pairs at 2.85 Å, none at 2.96 Å, none at 6.41 Å and all at 6.51 Å)", "energy_meV_per_magnetic_atom": -14.5}, {"order": "spins opposed in all of the Cu–Cu pairs at 2.85 Å, none at 2.96 Å, all at 6.41 Å and none at 6.51 Å", "energy_meV_per_magnetic_atom": -14.3}, {"order": "spins opposed in all of the Cu–Cu pairs at 2.85 Å, all at 2.96 Å, all at 6.41 Å and none at 6.51 Å", "energy_meV_per_magnetic_atom": -10.2}, {"order": "spins opposed in half of the Cu–Cu pairs at 2.85 Å, all at 2.96 Å, half at 6.41 Å and all at 6.51 Å", "energy_meV_per_magnetic_atom": -9.8}, {"order": "parallel spins", "energy_meV_per_magnetic_atom": 0}]}, "measured": ["Measured on CuSeO3 (Pnma): saturation moment per atom 0.14 μB (powder, magnetometry)."], "structure": {"cell": {"a": 5.215, "b": 8.205, "c": 6.51, "beta": 106.08}, "sites": [["Cu", "4g", 0, 0.1796, 0], ["Se", "4i", 0.3309, 0, 0.6905], ["O", "4i", 0.0913, 0, 0.8314], ["O", "8j", 0.029, 0.3381, 0.7884]], "relaxed_in": "r²SCAN+U+rVV10 (U = 3 eV on Cu)", "starting_structure": "a calculated one from the Alexandria database"}, "ground_state": {"method": "r²SCAN+U+rVV10", "program": "dft", "energy_above_hull_meV_per_atom": 39}, "notes_on_the_results": {"notes": ["By their coarse meshes of k-points, the list's energies can be several meV off.", "The crystal lies 39 meV per atom above another structure of this formula, one from the Materials Project in space group Pbca.", "Spins are opposed in all of the Cu–Cu pairs at 2.85 Å and in none at 2.95 Å.", "This is the lowest state found from 18 collinear starts. The list's distances and energies, per Cu, are from rougher runs with fewer k-points, on the structure relaxed from parallel spins. With the two compared states relaxed and with the full k-points, this state lies 15.0 meV per Cu below parallel spins. The list leaves out further states, from −9.7 up.", "The electrons with a U may settle in several states, and this is the lowest that a search found in this cell."]}}